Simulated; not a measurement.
{"formula": "YRh3SiB", "space_group": "P-6m2", "property": "Bader charges", "method": {"name": "r²SCAN, with Bader's analysis of the density", "program": "our DFT code", "known_error": "In our tests on over 100 crystals, our DFT code's and VASP's mean charges of an element differed by 0.01 e in the median, and by about 0.3 e at most, in perchlorates, where our DFT code's match a calculation with all the electrons."}, "notes": ["A Bader charge is not an oxidation state: in a salt it's usually smaller, and in an alloy it also counts how the atoms share the space.", "Our own script averages the atoms' charges, and gives any maximum of the density on a bond between two like atoms of a non-metal or metalloid to those atoms.", "Electrons between the atoms, as in an electride, count as an atom's unless the density has a maximum there."], "structure": {"cell": {"a": 5.465, "c": 3.383}, "sites": [["Y", "1a", 0, 0, 0], ["Rh", "3k", 0.5065, 0.4935, 0.5], ["Si", "1c", "1/3", "2/3", 0], ["B", "1e", "2/3", "1/3", 0]], "relaxed_in": "r²SCAN", "starting_structure": "a calculated one from the Materials Project"}, "values": {"mean_charges_e": {"Y": 1.81, "Rh": -0.83, "Si": 0.79, "B": -0.13}, "mean_basin_volumes_Å3": {"Y": 14.7, "Rh": 17.8, "Si": 10.4, "B": 8.9}}, "ground_state": {"method": "r²SCAN", "program": "our DFT code", "energy_above_hull_meV_per_atom": 81, "magnetic_order": "none"}, "run_times": {"this_property": ["Our DFT code, r²SCAN single point with Bader charges (6 atoms, 1,215 k-points): 26 s on 4 vCPUs (Intel Xeon)."]}}